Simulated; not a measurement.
{"formula": "SrSe", "space_group": "Fm-3m", "property": "the band gap in LAK, TASK, mTASK or HLE17, semilocal stand-ins for a hybrid", "method": {"name": "a meta-GGA made for gaps, starting from the crystal as relaxed in r²SCAN+rVV10", "program": "VASP 6.6.1", "settings": {"functional": "LAK"}, "run_in": "LAK", "in_general": "Each meta-GGA is self-consistent on the ground state's structure and magnetic order, without spin–orbit coupling. In our tests against measured gaps, mean errors for s–p semiconductors and wide-gap insulators were: TASK +0.1 and −0.5 eV, mTASK +0.4 and +0.5, LAK −0.2 and −2.4, HLE17 −0.3 and −1.7, and r²SCAN −0.6 and −2.5. All were low for oxides with empty d shells, and TASK averaged −0.7 in oxides and fluorides. VASP gives the levels, and our own scripts find the band edges. Any check in GPAW calls Libxc through a wrapper of our own for LAK and HLE17, and makes some of its PAW files afresh."}, "structure": {"cell": {"a": 6.242}, "sites": [["Sr", "4a", 0, 0, 0], ["Se", "4b", 0.5, 0.5, 0.5]], "relaxed_in": "r²SCAN+rVV10", "starting_structure": "a measured one from the Crystallography Open Database"}, "values": {"band_gap_in_LAK_in_eV": 2.81, "excess_of_the_least_direct_gap_over_the_band_gap_in_LAK_in_eV": 0.57}, "notes_on_the_results": {"notes": ["Band gap in LAK, by VASP, on the structure that r²SCAN+rVV10 gave: 2.81 eV, indirect, from Γ to X. The least direct gap is 3.38 eV, at X.", "Band gap in r²SCAN+rVV10 itself, by our DFT code in the ground state: 2.59 eV, indirect, from Γ to X."]}, "run_times": {"this_calculation": ["VASP, LAK ground state and band-edge search (2 atoms, 5×5×5 k-mesh): 57 s on 16 vCPUs (AMD EPYC)."]}}